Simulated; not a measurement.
{"formula": "LiScP2O7", "space_group": "P2_1", "property": "phonon spectrum", "method": {"name": "harmonic phonons by finite displacements in r²SCAN", "program": "The DFT code for the forces and phonopy 4.13 for the interpolation, with our own scripts for the force constants and sums", "known_error": "In our tests of r²SCAN on insulators without moments, the highest optical frequency at Γ, without any longitudinal shift, was typically 1.3% from the measured one (91 crystals) and the entropy at 298 K 1.2% (62), with nine in ten within about 6 and 4%, but one soft polar mode was 30% too low."}, "notes": ["The force constants are from frozen waves at 8 distinct wavevectors, on a superlattice that is at least 9 Å across.", "The LO–TO splitting is from Born charges and ε∞ found by perturbation theory with r²SCAN.", "The optical frequencies at Γ are without the shift of the longitudinal modes.", "On a superlattice under 10 Å across the displacements may be off by 5% or more, since it has few of the long waves on which they rest.", "The sums over the modes are given whether or not the crystal survives to each temperature, and leave out anharmonicity and thermal expansion.", "An instability between the calculated wavevectors could be missed, as could a weak one to a uniform strain.", "The Debye temperature is that of a Debye spectrum with the same mean frequency, and can lie far from the usual one, which rests on the sound waves.", "The dispersion's lines are in the reciprocal axes of the conventional cell, and run from Γ up to the wave that doubles the primitive cell. A point with * is interpolated, which is least sure for the lowest branches, and can make a real mode imaginary. At ζ = 0 the longitudinal modes have their shift for that direction. On a superlattice under 10 Å across, a low mode with * can be off by half or more, as one was in our test of HfVGe.", "Wavevectors q are in the reciprocal axes of the conventional cell.", "The remaining notes are on the crystal's structure and ground state.", "The gap in r²SCAN is typically 20 to 30% too narrow, by our tests."], "structure": {"cell": {"a": 4.942, "b": 8.392, "c": 7.066, "beta": 109.56}, "sites": [["Li", "2a", 0.1831, 0, 0.1604], ["Sc", "2a", 0.2142, 0.3543, 0.2321], ["P", "2a", 0.2086, 0.0684, 0.5782], ["P", "2a", 0.4044, 0.676, 0.0325], ["O", "2a", 0.0523, 0.5301, 0.3657], ["O", "2a", 0.1377, 0.1522, 0.3765], ["O", "2a", 0.2025, 0.8185, 0.992], ["O", "2a", 0.2419, 0.5192, 0.0145], ["O", "2a", 0.3988, 0.1974, 0.7364], ["O", "2a", 0.3914, 0.9221, 0.5838], ["O", "2a", 0.3966, 0.1762, 0.0912]], "relaxed_in": "r²SCAN", "starting_structure": "a measured one from the Crystallography Open Database"}, "values": {"has_imaginary_modes": false, "highest_frequency_cm-1": 1260, "optical_frequencies_at_gamma_cm-1": [90, 106, 125, 148, 156, 157, 162, 182, 185, 190, 198, 210, 217, 235, 251, 258, 267, 278, 306, 308, 322, 327, 328, 332, 349, 367, 367, 379, 380, 406, 422, 423, 435, 455, 478, 504, 504, 529, 535, 540, 546, 556, 569, 583, 600, 613, 626, 749, 773, 926, 931, 1023, 1027, 1066, 1072, 1083, 1086, 1090, 1100, 1113, 1122, 1130, 1216], "highest_longitudinal_frequency_at_gamma_cm-1": 1258, "frequencies_at_zone_boundary_cm-1": {"q = (0, 0, 1/2)": [60, 88, 88, 104, 114, 116, 134, 142, 153, 160, 173, 185, 190, 198, 224, 232, 237, 243, 251, 267, 289, 294, 311, 317, 322, 323, 346, 348, 364, 371, 380, 389, 416, 421, 427, 441, 462, 470, 504, 505, 529, 534, 546, 550, 567, 580, 597, 614, 616, 643, 750, 761, 956, 973, 1025, 1031, 1064, 1079, 1080, 1088, 1095, 1111, 1112, 1133, 1166, 1220], "q = (0, 1/2, 0)": [72, 72, 88, 88, 105, 105, 142, 142, 156, 156, 176, 176, 196, 196, 224, 224, 234, 234, 273, 273, 289, 289, 312, 312, 331, 331, 339, 339, 368, 368, 395, 395, 415, 415, 433, 433, 491, 491, 505, 505, 530, 530, 549, 549, 564, 564, 594, 594, 620, 620, 765, 765, 930, 930, 1025, 1025, 1075, 1075, 1088, 1088, 1105, 1105, 1121, 1121, 1213, 1213], "q = (1/2, 0, 1/2)": [75, 93, 106, 108, 121, 133, 135, 148, 160, 166, 184, 187, 198, 201, 222, 232, 233, 246, 270, 280, 289, 294, 298, 306, 314, 322, 348, 351, 360, 360, 370, 397, 402, 408, 427, 449, 453, 460, 506, 506, 525, 537, 541, 547, 569, 570, 599, 608, 615, 626, 761, 762, 930, 933, 1024, 1028, 1068, 1070, 1082, 1087, 1094, 1096, 1121, 1137, 1193, 1260], "q = (1/2, 0, 0)": [75, 75, 102, 114, 133, 143, 145, 156, 160, 170, 190, 193, 201, 214, 217, 228, 229, 246, 261, 263, 290, 292, 303, 310, 315, 330, 330, 350, 359, 359, 368, 376, 403, 410, 426, 440, 455, 458, 506, 508, 541, 541, 545, 550, 583, 587, 600, 607, 618, 622, 753, 754, 927, 938, 1024, 1029, 1068, 1070, 1083, 1091, 1100, 1104, 1115, 1137, 1221, 1226], "q = (1/2, 1/2, 1/2)": [76, 76, 114, 114, 131, 131, 148, 148, 176, 176, 178, 178, 204, 204, 215, 215, 251, 251, 263, 263, 294, 294, 304, 304, 318, 318, 343, 343, 361, 361, 379, 379, 406, 406, 433, 433, 455, 455, 509, 509, 534, 534, 546, 546, 571, 571, 602, 602, 621, 621, 762, 762, 932, 932, 1025, 1025, 1063, 1063, 1086, 1086, 1097, 1097, 1125, 1125, 1231, 1231], "q = (0, 1/2, 1/2)": [78, 78, 90, 90, 104, 104, 150, 150, 162, 162, 169, 169, 191, 191, 230, 230, 238, 238, 281, 281, 293, 293, 313, 313, 323, 323, 342, 342, 358, 358, 379, 379, 416, 416, 430, 430, 468, 468, 502, 502, 536, 536, 549, 549, 575, 575, 601, 601, 630, 630, 756, 756, 954, 954, 1029, 1029, 1075, 1075, 1086, 1086, 1106, 1106, 1116, 1116, 1198, 1198], "q = (1/2, 1/2, 0)": [93, 93, 107, 107, 124, 124, 141, 141, 166, 166, 186, 186, 206, 206, 232, 232, 251, 251, 266, 266, 285, 285, 311, 311, 326, 326, 334, 334, 355, 355, 370, 370, 408, 408, 424, 424, 457, 457, 512, 512, 543, 543, 546, 546, 582, 582, 605, 605, 620, 620, 754, 754, 932, 932, 1026, 1026, 1068, 1068, 1086, 1086, 1098, 1098, 1132, 1132, 1222, 1222]}, "dispersion_cm-1": {"(ζ, 0, 0)": {"ζ = 0": [0, 0, 0, 90, 106, 125, 148, 156, 157, 162, 181, 185, 191, 198, 210, 217, 235, 258, 266, 267, 279, 308, 308, 322, 328, 330, 339, 366, 367, 378, 379, 404, 406, 423, 432, 435, 455, 478, 504, 506, 529, 535, 546, 549, 556, 581, 583, 613, 622, 632, 749, 773, 931, 948, 1023, 1027, 1066, 1074, 1083, 1086, 1090, 1100, 1122, 1130, 1215, 1227], "ζ = 1/4*": [53, 77, 90, 106, 112, 130, 138, 142, 158, 171, 179, 189, 197, 202, 212, 228, 237, 245, 260, 278, 284, 296, 311, 315, 321, 330, 344, 354, 360, 363, 371, 391, 406, 416, 428, 440, 454, 462, 503, 506, 533, 539, 544, 551, 576, 584, 593, 615, 620, 626, 748, 765, 929, 943, 1025, 1026, 1067, 1073, 1079, 1086, 1095, 1106, 1120, 1135, 1214, 1229], "ζ = 1/2": [75, 75, 102, 114, 133, 143, 145, 156, 160, 170, 190, 193, 201, 214, 217, 228, 229, 246, 261, 263, 290, 292, 303, 310, 315, 330, 330, 350, 359, 359, 368, 376, 403, 410, 426, 440, 455, 458, 506, 508, 541, 541, 545, 550, 583, 587, 600, 607, 618, 622, 753, 754, 927, 938, 1024, 1029, 1068, 1070, 1083, 1091, 1100, 1104, 1115, 1137, 1221, 1226]}, "(0, ζ, 0)": {"ζ = 0": [0, 0, 0, 91, 106, 126, 148, 156, 157, 162, 182, 185, 190, 203, 210, 217, 237, 251, 258, 267, 278, 306, 309, 322, 327, 332, 343, 349, 367, 367, 380, 406, 418, 422, 425, 439, 478, 500, 504, 507, 529, 538, 540, 548, 556, 569, 592, 600, 614, 626, 758, 773, 926, 934, 1023, 1028, 1072, 1079, 1083, 1090, 1099, 1113, 1120, 1122, 1211, 1216], "ζ = 1/4*": [40, 49, 60, 90, 105, 119, 144, 148, 156, 164, 180, 180, 191, 195, 220, 223, 234, 243, 260, 277, 278, 301, 310, 320, 325, 331, 340, 346, 368, 368, 384, 409, 411, 421, 427, 438, 483, 496, 504, 508, 528, 535, 544, 549, 559, 568, 592, 598, 616, 624, 760, 770, 927, 933, 1024, 1027, 1073, 1078, 1085, 1089, 1100, 1111, 1120, 1121, 1211, 1215], "ζ = 1/2": [72, 72, 88, 88, 105, 105, 142, 142, 156, 156, 176, 176, 196, 196, 224, 224, 234, 234, 273, 273, 289, 289, 312, 312, 331, 331, 339, 339, 368, 368, 395, 395, 415, 415, 433, 433, 491, 491, 505, 505, 530, 530, 549, 549, 564, 564, 594, 594, 620, 620, 765, 765, 930, 930, 1025, 1025, 1075, 1075, 1088, 1088, 1105, 1105, 1121, 1121, 1213, 1213]}, "(0, 0, ζ)": {"ζ = 0": [0, 0, 0, 90, 107, 125, 149, 156, 157, 162, 181, 186, 191, 198, 213, 217, 235, 258, 267, 269, 280, 308, 309, 322, 327, 328, 334, 357, 367, 379, 379, 392, 414, 422, 423, 435, 455, 478, 504, 504, 531, 535, 546, 552, 556, 581, 583, 613, 626, 642, 749, 774, 931, 987, 1024, 1027, 1066, 1076, 1083, 1086, 1100, 1110, 1114, 1130, 1161, 1230], "ζ = 1/4*": [40, 54, 80, 99, 103, 118, 134, 151, 155, 169, 179, 185, 186, 200, 218, 224, 233, 248, 259, 273, 285, 302, 309, 319, 324, 328, 338, 351, 371, 374, 375, 391, 418, 420, 425, 438, 459, 474, 502, 505, 529, 539, 541, 554, 563, 581, 590, 611, 623, 641, 750, 767, 942, 982, 1025, 1029, 1065, 1077, 1082, 1087, 1097, 1111, 1112, 1132, 1163, 1225], "ζ = 1/2": [60, 88, 88, 104, 114, 116, 134, 142, 153, 160, 173, 185, 190, 198, 224, 232, 237, 243, 251, 267, 289, 294, 311, 317, 322, 323, 346, 348, 364, 371, 380, 389, 416, 421, 427, 441, 462, 470, 504, 505, 529, 534, 546, 550, 567, 580, 597, 614, 616, 643, 750, 761, 956, 973, 1025, 1031, 1064, 1079, 1080, 1088, 1095, 1111, 1112, 1133, 1166, 1220]}}, "density_of_states": {"bin_width_cm-1": 100, "percent_of_modes": [4, 16, 13, 15, 9, 13, 5, 3, 0, 3, 10, 5, 2]}, "mean_frequency_cm-1": 507, "mean_frequency_by_element_cm-1": {"Li": 352, "Sc": 291, "P": 646, "O": 521}, "debye_temperature_of_the_mean_frequency_K": 973, "widest_gap_cm-1": 152, "branch_groups": [{"branches": 40, "range_cm-1": [0, 512], "kinetic_energy_percent": {"O": 61, "Li": 14, "Sc": 14, "P": 11}}, {"branches": 10, "range_cm-1": [525, 652], "kinetic_energy_percent": {"O": 67, "P": 24}}, {"branches": 2, "range_cm-1": [747, 774], "kinetic_energy_percent": {"P": 50, "O": 49}}, {"branches": 2, "range_cm-1": [926, 999], "kinetic_energy_percent": {"O": 77, "P": 22}}, {"branches": 2, "range_cm-1": [1023, 1031], "kinetic_energy_percent": {"O": 96}}, {"branches": 8, "range_cm-1": [1063, 1138], "kinetic_energy_percent": {"O": 64, "P": 36}}, {"branches": 2, "range_cm-1": [1158, 1260], "kinetic_energy_percent": {"O": 60, "P": 40}}], "zero_point_energy_meV_per_atom": 94.4, "vibrational_free_energy_meV_per_atom": {"50 K": 94, "100 K": 93, "200 K": 87, "298 K": 74, "600 K": 5, "1000 K": -138}, "vibrational_entropy_J_per_K_mol_atoms": {"50 K": 0.8, "100 K": 3.3, "200 K": 9.5, "298 K": 15.1, "600 K": 28.3, "1000 K": 39.8}, "isochoric_heat_capacity_J_per_K_mol_atoms": {"50 K": 1.9, "100 K": 5.8, "200 K": 12.1, "298 K": 16.0, "600 K": 21.4, "1000 K": 23.5}, "isochoric_specific_heat_at_298_K_J_per_g_K": 0.777, "mean_on_site_force_constant_N_per_m": {"Li": 56, "Sc": 280, "P": 1030, "O": 367}, "rms_displacement_along_one_axis_at_298_K_Å": {"Li": 0.126, "Sc": 0.076, "P": 0.075, "O": 0.1}, "rms_displacement_along_one_axis_at_0_K_Å": {"Li": 0.089, "Sc": 0.042, "P": 0.041, "O": 0.059}, "rms_displacement_by_axis_at_298_K_Å": {"Li": {"a": 0.132, "b": 0.111, "c": 0.127}, "Sc": {"a": 0.074, "b": 0.072, "c": 0.078}, "P": {"a": 0.074, "b": 0.076, "c": 0.075}, "O": {"a": 0.101, "b": 0.096, "c": 0.103}}}, "ground_state": {"method": "r²SCAN", "program": "dft", "energy_above_hull_meV_per_atom": 0, "magnetic_order": "none"}, "notes_on_the_results": {"notes": ["The zone's boundary is listed only where a wave doubles the cell. The softest mode there has 53% of its kinetic energy on O, 27% on P and 17% on Sc, and moves the atoms mostly along a. O moves furthest."]}, "run_times": {"this_property": ["r²SCAN single point, 69 runs (22 atoms, 48 k-points): 19 to 27 s each on 4 vCPUs (AMD EPYC), summing to 26 min.", "r²SCAN single point, 234 runs (44 atoms, 24 k-points): 10 to 22 s each on 16 vCPUs (AMD EPYC), summing to 61 min.", "r²SCAN DFPT permittivity and Born charges with their ground state (22 atoms, 40 k-points, further k-points of its own for the field's response): 17 s on 16 vCPUs (AMD EPYC).", "phonopy, phonon spectrum and thermal properties from given force constants (22 atoms): 9 s on 4 vCPUs (AMD EPYC).", "phonopy, phonon density of states from given force constants (22 atoms): 4 s on 4 vCPUs (AMD EPYC).", "phonopy, phonon dispersion from given force constants (22 atoms): 2 s on 4 vCPUs (AMD EPYC).", "Together these used 18 vCPU-hours."]}}